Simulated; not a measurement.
{"formula": "NaAlMo2O8", "space_group": "P-3m1", "property": "refractive index and optical absorption", "method": {"name": "r²SCAN by independent particles, moved to HSE06's gap, without excitons, local fields, phonons or spin–orbit coupling", "program": "dft", "known_error": "In our tests on 54 crystals with direct gaps over 1.2 eV, it missed the refractive index measured below the gap by 3% on average, while Abbe numbers were about a quarter too high, and absorption near the edge was often only half the measured."}, "notes": ["The onsets share the error of HSE06's gap. In our tests on 35 oxides of early transition metals to which it gave over 4 eV, HSE06's gap was always wider than the measured one, mostly an edge of absorption, by 1.0 eV on average.", "Coordinates of k are in the reciprocal axes of the conventional cell.", "The remaining notes are on the crystal's structure and ground state.", "In a wide-gap oxide of Ti, V, Nb, Ta, Mo or W, the gap in r²SCAN is typically 0 to 15% below the measured edge of absorption, by our tests."], "caution": "The crystal's structure or ground state is in some doubt; see the notes after the results.", "structure": {"cell": {"a": 5.547, "c": 6.258}, "sites": [["Na", "1a", 0, 0, 0], ["Al", "1b", 0, 0, 0.5], ["Mo", "2d", "1/3", "2/3", 0.2324], ["O", "2d", "1/3", "2/3", 0.958], ["O", "6i", 0.1571, 0.8429, 0.3197]], "relaxed_in": "r²SCAN", "starting_structure": "a calculated one from the Alexandria database"}, "values": {"refractive_index_at_long_wavelengths": 1.92, "electronic_permittivity": 3.67, "refractive_index_at_589_nm": 1.96, "refractive_index_at_589_nm_by_polarisation": {"across c": 1.95, "along c": 1.99}, "birefringence_at_long_wavelengths": 0.041, "birefringence_at_589_nm": 0.043, "abbe_number": 29, "onset_of_direct_absorption_at_1_per_μm_eV": 5.51, "onset_above_band_gap_eV": 0.17, "onset_of_direct_absorption_at_10_per_μm_eV": 5.65, "direct_absorption_at_589_nm_per_μm": 0, "efficiency_of_an_ideal_solar_cell_0.5_μm_thick_by_direct_absorption_percent": 0.0}, "ground_state": {"method": "r²SCAN", "program": "dft", "energy_above_hull_meV_per_atom": 8, "magnetic_order": "none"}, "notes_on_the_results": {"notes": ["Every transition is moved up by 1.08 eV, which makes the least direct gap 5.42 eV, as in HSE06. The band gap in HSE06 is 5.34 eV, and without phonons nothing is absorbed between the two.", "The transition across r²SCAN's least direct gap, at a point near k = (0, 0.04, 0.31), is weak: its Kane energy 2|p|²/m is 0.01 eV, as a mean over polarisations (0.02 across c and 0.00 along c). That is summed over the 2 transitions within about 0.03 eV of the lowest. The first transition at that point whose mean Kane energy is 1 eV or more lies 0.37 eV higher.", "Some polarisation reaches 1 per μm at 5.50 eV, and at 5.58 eV all of them do, a spread of 0.09 eV. By axis, it is first reached at 5.50 eV across c and 5.58 eV along c.", "Up to 12 eV, the mean ε₂, smoothed by 0.1 eV, has peaks of 6.8 at 5.9 eV, 5.1 at 8.4 eV, 4.6 at 9.4 eV and 3.2 at 11.6 eV.", "The remaining notes are on the crystal's structure and ground state.", "The crystal lies 8 meV per atom above another structure of this formula, a measured one (COD 2201756) in space group C2/c."]}, "run_times": {"this_property": ["HSE06 single point with band energies (12 atoms, 36 k-points, bands at 5 k-points): 16 s on 16 vCPUs (Intel Xeon).", "r²SCAN single point with independent-particle optics (12 atoms, 5×5×5 k-mesh, 91 bands, k·p interpolation between the k-points): 51 s on 4 vCPUs (Intel Xeon).", "r²SCAN single point with independent-particle optics (12 atoms, 5×5×5 k-mesh, 1 k-point for the optics, 32 empty bands): 10 s on 4 vCPUs (Intel Xeon).", "Together these used 8.3 vCPU-minutes."]}}